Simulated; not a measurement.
{"material": "amorphous Ta₀.₇Hf₀.₃O₂.₃₅ on GaN", "family": "amorphous insulators on GaN and silicon carbide", "design": {"channel": "GaN", "host": "Ta", "guest": "Hf", "share": 0.3, "nitrogen": 0}, "what": "one periodic stack of amorphous Ta₀.₇Hf₀.₃O₂.₃₅ and GaN(0001), with two interfaces", "formula": "Ga120Hf9Ta22H18N120O82", "method": "Quenched from the melt with the learned potential PET-MAD, and partly relaxed in r²SCAN with the channel's inner planes held. The barriers use this stack's line-up, HSE06 edges for the channel, and dielectric-dependent PBE0 edges for the vibrating glass. The channel is two mirrored halves, whose backs are capped with hydrogen and face each other across a gap.", "check_against_measurements": {"summary": "Barriers for holes were compared with 18 photoemission values from three groups, mostly of simple oxides on GaN. A change of insulator within one group's values was 0.63 eV off, against 1.03 eV for predicting no change, but among the metal oxides alone it was hardly better than predicting no change. Barriers for electrons failed the same check (1.6 eV off, no better than no change), and oxynitrides, the interface's own dipole and the other properties are unchecked.", "properties": {"barrier for holes": {"bar": "missed, with an error in a change of 0.63 eV, where 0.5 was allowed and predicting no change gives 1.03", "least_change_taken_as_resolved": "0.65 eV"}}, "failed": {"barrier for electrons": "an error in a change of 1.63 eV, against a bar of 0.50 and 1.60 for predicting no change"}}, "known_limit": "Against 12 measured cases on GaN and SiC, ten of this method's conduction edges were within about 0.8 eV, as often high as low. MgO's was about 3 eV too low, and that of an oxide of Al and Ti 1.5 eV too high. So a change in the barrier for electrons between insulators was no better than predicting none.", "caveats": ["By our own rule, a cell is partly crystallised if its cations' strongest Bragg peak is over half a perfect crystal's. Glassy ones have 0.15 to 0.4 of it, and some lie between.", "The hybrid's gaps of these glasses can miss those of real films by about 2 eV either way. Silica's is 9.9 eV against a measured 8.9 (Afanas'ev and Stesmans, 2000), and MgO's barriers on GaN are 2.3 eV for holes and 0.1 for electrons, against a measured 1.2 and 2.8 (Supardan and colleagues, 2019)."], "against_photoemission": "This very pair wasn't compared. In the check's Ta₂O₅ on GaN, the insulator's conduction edge over the channel's valence edge is 0.78 eV above one group's measured value, and the barrier for holes is 0.44 eV above one group's measured value. This design may miss by another amount.", "quench_ps": 13.8, "partly_crystallised": false, "strongest_bragg_peak_of_the_cations": 0.249, "barriers_ev": {"electrons": 1.25, "holes": 1.341}, "r2scan_gap_at_one_k_point_ev": 2.322, "largest_force_left_ev_angstrom": 0.039, "structure_from_learned_potential": {"lattice_angstrom": [[9.567, 5.524, 0.0], [-9.567, 5.524, 0.0], [0.0, 0.0, 46.353]], "sites_fractional": [["Ga", 0.9971, 0.5025, 0.6066], ["Ga", 0.165, 0.8322, 0.6051], ["Ga", 0.9973, 0.9968, 0.6067], ["Ga", 0.1621, 0.3307, 0.6048], ["Ga", 0.3317, 0.667, 0.6057], ["Ga", 0.3361, 0.1679, 0.607], ["Ga", 0.494, 0.495, 0.6052], ["Ga", 0.6615, 0.8299, 0.6057], ["Ga", 0.4987, 0.0022, 0.603], ["Ga", 0.6679, 0.3343, 0.5994], ["Ga", 0.8277, 0.664, 0.6042], ["Ga", 0.825, 0.1607, 0.6064], ["N", 0.1651, 0.6653, 0.5914], ["N", 0.33, 0.002, 0.5912], ["N", 0.1659, 0.1635, 0.5926], ["N", 0.3295, 0.4993, 0.592], ["N", 0.4978, 0.8333, 0.5911], ["N", 0.4961, 0.3321, 0.5906], ["N", 0.6601, 0.6623, 0.591], ["N", 0.8312, 0.9972, 0.5924], ["N", 0.6659, 0.164, 0.5896], ["N", 0.8349, 0.5031, 0.5897], ["N", 0.9976, 0.8312, 0.5921], ["N", 0.9935, 0.3308, 0.5934], ["Ga", 0.1666, 0.6665, 0.5496], ["Ga", 0.3326, 0.0007, 0.5493], ["Ga", 0.1668, 0.1656, 0.55], ["Ga", 0.3331, 0.5005, 0.5495], ["Ga", 0.4998, 0.8329, 0.5493], ["Ga", 0.4981, 0.333, 0.5487], ["Ga", 0.6657, 0.666, 0.5493], ["Ga", 0.8332, 0.9995, 0.55], ["Ga", 0.667, 0.1653, 0.5482], ["Ga", 0.8351, 0.5017, 0.5484], ["Ga", 0.0, 0.8334, 0.5497], ["Ga", 0.9986, 0.3331, 0.5502], ["N", 0.0, 0.5, 0.5355], ["N", 0.1667, 0.8333, 0.5355], ["N", 0.0, 0.0, 0.5355], ["N", 0.1667, 0.3333, 0.5355], ["N", 0.3333, 0.6667, 0.5355], ["N", 0.3333, 0.1667, 0.5355], ["N", 0.5, 0.5, 0.5355], ["N", 0.6667, 0.8333, 0.5355], ["N", 0.5, 0.0, 0.5355], ["N", 0.6667, 0.3333, 0.5355], ["N", 0.8333, 0.6667, 0.5355], ["N", 0.8333, 0.1667, 0.5355], ["Ga", 0.0, 0.5, 0.4932], ["Ga", 0.1667, 0.8333, 0.4932], ["Ga", 0.0, 0.0, 0.4932], ["Ga", 0.1667, 0.3333, 0.4932], ["Ga", 0.3333, 0.6667, 0.4932], ["Ga", 0.3333, 0.1667, 0.4932], ["Ga", 0.5, 0.5, 0.4932], ["Ga", 0.6667, 0.8333, 0.4932], ["Ga", 0.5, 0.0, 0.4932], ["Ga", 0.6667, 0.3333, 0.4932], ["Ga", 0.8333, 0.6667, 0.4932], ["Ga", 0.8333, 0.1667, 0.4932], ["N", 0.1667, 0.6667, 0.4794], ["N", 0.3333, 1.0, 0.4794], ["N", 0.1667, 0.1667, 0.4794], ["N", 0.3333, 0.5, 0.4794], ["N", 0.5, 0.8333, 0.4794], ["N", 0.5, 0.3333, 0.4794], ["N", 0.6667, 0.6667, 0.4794], ["N", 0.8333, 1.0, 0.4794], ["N", 0.6667, 0.1667, 0.4794], ["N", 0.8333, 0.5, 0.4794], ["N", 0.0, 0.8333, 0.4794], ["N", 1.0, 0.3333, 0.4794], ["Ga", 0.1667, 0.6667, 0.4372], ["Ga", 0.3333, 1.0, 0.4372], ["Ga", 0.1667, 0.1667, 0.4372], ["Ga", 0.3333, 0.5, 0.4372], ["Ga", 0.5, 0.8333, 0.4372], ["Ga", 0.5, 0.3333, 0.4372], ["Ga", 0.6667, 0.6667, 0.4372], ["Ga", 0.8333, 1.0, 0.4372], ["Ga", 0.6667, 0.1667, 0.4372], ["Ga", 0.8333, 0.5, 0.4372], ["Ga", 0.0, 0.8333, 0.4372], ["Ga", 1.0, 0.3333, 0.4372], ["N", 0.0, 0.5, 0.4234], ["N", 0.1667, 0.8333, 0.4234], ["N", 0.0, 0.0, 0.4234], ["N", 0.1667, 0.3333, 0.4234], ["N", 0.3333, 0.6667, 0.4234], ["N", 0.3333, 0.1667, 0.4234], ["N", 0.5, 0.5, 0.4234], ["N", 0.6667, 0.8333, 0.4234], ["N", 0.5, 0.0, 0.4234], ["N", 0.6667, 0.3333, 0.4234], ["N", 0.8333, 0.6667, 0.4234], ["N", 0.8333, 0.1667, 0.4234], ["Ga", 0.0, 0.5, 0.3812], ["Ga", 0.1667, 0.8333, 0.3812], ["Ga", 0.0, 0.0, 0.3812], ["Ga", 0.1667, 0.3333, 0.3812], ["Ga", 0.3333, 0.6667, 0.3812], ["Ga", 0.3333, 0.1667, 0.3812], ["Ga", 0.5, 0.5, 0.3812], ["Ga", 0.6667, 0.8333, 0.3812], ["Ga", 0.5, 0.0, 0.3812], ["Ga", 0.6667, 0.3333, 0.3812], ["Ga", 0.8333, 0.6667, 0.3812], ["Ga", 0.8333, 0.1667, 0.3812], ["N", 0.1667, 0.6667, 0.3674], ["N", 0.3333, 1.0, 0.3674], ["N", 0.1667, 0.1667, 0.3674], ["N", 0.3333, 0.5, 0.3674], ["N", 0.5, 0.8333, 0.3674], ["N", 0.5, 0.3333, 0.3674], ["N", 0.6667, 0.6667, 0.3674], ["N", 0.8333, 1.0, 0.3674], ["N", 0.6667, 0.1667, 0.3674], ["N", 0.8333, 0.5, 0.3674], ["N", 0.0, 0.8333, 0.3674], ["N", 1.0, 0.3333, 0.3674], ["H", 0.3333, 1.0, 0.3454], ["H", 0.1667, 0.1667, 0.3454], ["H", 0.3333, 0.5, 0.3454], ["H", 0.5, 0.8333, 0.3454], ["H", 0.6667, 0.6667, 0.3454], ["H", 0.6667, 0.1667, 0.3454], ["H", 0.8333, 0.5, 0.3454], ["H", 0.0, 0.8333, 0.3454], ["H", 1.0, 0.3333, 0.3454], ["Ga", 0.0055, 0.5026, 0.0011], ["Ga", 0.1768, 0.8388, 0.0005], ["Ga", 0.003, 0.004, 0.0008], ["Ga", 0.1726, 0.3373, 0.0017], ["Ga", 0.3372, 0.6673, 0.9983], ["Ga", 0.3409, 0.1706, 0.003], ["Ga", 0.5041, 0.5017, 0.0004], ["Ga", 0.671, 0.8373, 0.9995], ["Ga", 0.5079, 0.0081, 0.9985], ["Ga", 0.6742, 0.3377, 0.0009], ["Ga", 0.8398, 0.6711, 0.0012], ["Ga", 0.8386, 0.1696, 0.0007], ["N", 0.1727, 0.6701, 0.0135], ["N", 0.3413, 0.0028, 0.0145], ["N", 0.1701, 0.1693, 0.015], ["N", 0.3385, 0.5037, 0.0145], ["N", 0.5022, 0.8367, 0.0121], ["N", 0.5089, 0.3392, 0.0145], ["N", 0.6715, 0.6701, 0.0133], ["N", 0.8368, 0.0031, 0.0146], ["N", 0.6734, 0.1705, 0.0145], ["N", 0.8404, 0.5055, 0.0142], ["N", 0.0082, 0.8386, 0.0134], ["N", 0.0042, 0.3349, 0.0145], ["Ga", 0.168, 0.6671, 0.0557], ["Ga", 0.3349, 1.0, 0.0562], ["Ga", 0.1666, 0.1669, 0.0565], ["Ga", 0.334, 0.5009, 0.0561], ["Ga", 0.5, 0.8339, 0.0549], ["Ga", 0.5016, 0.3347, 0.0564], ["Ga", 0.6671, 0.6673, 0.0557], ["Ga", 0.8337, 0.0005, 0.0562], ["Ga", 0.6672, 0.1666, 0.056], ["Ga", 0.8342, 0.5004, 0.0562], ["Ga", 0.0016, 0.8344, 0.0559], ["Ga", 0.0002, 0.333, 0.0563], ["N", 0.0, 0.5, 0.0698], ["N", 0.1667, 0.8333, 0.0698], ["N", 0.0, 0.0, 0.0698], ["N", 0.1667, 0.3333, 0.0698], ["N", 0.3333, 0.6667, 0.0698], ["N", 0.3333, 0.1667, 0.0698], ["N", 0.5, 0.5, 0.0698], ["N", 0.6667, 0.8333, 0.0698], ["N", 0.5, 0.0, 0.0698], ["N", 0.6667, 0.3333, 0.0698], ["N", 0.8333, 0.6667, 0.0698], ["N", 0.8333, 0.1667, 0.0698], ["Ga", 0.0, 0.5, 0.1121], ["Ga", 0.1667, 0.8333, 0.1121], ["Ga", 0.0, 0.0, 0.1121], ["Ga", 0.1667, 0.3333, 0.1121], ["Ga", 0.3333, 0.6667, 0.1121], ["Ga", 0.3333, 0.1667, 0.1121], ["Ga", 0.5, 0.5, 0.1121], ["Ga", 0.6667, 0.8333, 0.1121], ["Ga", 0.5, 0.0, 0.1121], ["Ga", 0.6667, 0.3333, 0.1121], ["Ga", 0.8333, 0.6667, 0.1121], ["Ga", 0.8333, 0.1667, 0.1121], ["N", 0.1667, 0.6667, 0.1259], ["N", 0.3333, 1.0, 0.1259], ["N", 0.1667, 0.1667, 0.1259], ["N", 0.3333, 0.5, 0.1259], ["N", 0.5, 0.8333, 0.1259], ["N", 0.5, 0.3333, 0.1259], ["N", 0.6667, 0.6667, 0.1259], ["N", 0.8333, 1.0, 0.1259], ["N", 0.6667, 0.1667, 0.1259], ["N", 0.8333, 0.5, 0.1259], ["N", 0.0, 0.8333, 0.1259], ["N", 1.0, 0.3333, 0.1259], ["Ga", 0.1667, 0.6667, 0.1681], ["Ga", 0.3333, 1.0, 0.1681], ["Ga", 0.1667, 0.1667, 0.1681], ["Ga", 0.3333, 0.5, 0.1681], ["Ga", 0.5, 0.8333, 0.1681], ["Ga", 0.5, 0.3333, 0.1681], ["Ga", 0.6667, 0.6667, 0.1681], ["Ga", 0.8333, 1.0, 0.1681], ["Ga", 0.6667, 0.1667, 0.1681], ["Ga", 0.8333, 0.5, 0.1681], ["Ga", 0.0, 0.8333, 0.1681], ["Ga", 1.0, 0.3333, 0.1681], ["N", 0.0, 0.5, 0.1819], ["N", 0.1667, 0.8333, 0.1819], ["N", 0.0, 0.0, 0.1819], ["N", 0.1667, 0.3333, 0.1819], ["N", 0.3333, 0.6667, 0.1819], ["N", 0.3333, 0.1667, 0.1819], ["N", 0.5, 0.5, 0.1819], ["N", 0.6667, 0.8333, 0.1819], ["N", 0.5, 0.0, 0.1819], ["N", 0.6667, 0.3333, 0.1819], ["N", 0.8333, 0.6667, 0.1819], ["N", 0.8333, 0.1667, 0.1819], ["Ga", 0.0, 0.5, 0.2241], ["Ga", 0.1667, 0.8333, 0.2241], ["Ga", 0.0, 0.0, 0.2241], ["Ga", 0.1667, 0.3333, 0.2241], ["Ga", 0.3333, 0.6667, 0.2241], ["Ga", 0.3333, 0.1667, 0.2241], ["Ga", 0.5, 0.5, 0.2241], ["Ga", 0.6667, 0.8333, 0.2241], ["Ga", 0.5, 0.0, 0.2241], ["Ga", 0.6667, 0.3333, 0.2241], ["Ga", 0.8333, 0.6667, 0.2241], ["Ga", 0.8333, 0.1667, 0.2241], ["N", 0.1667, 0.6667, 0.2379], ["N", 0.3333, 1.0, 0.2379], ["N", 0.1667, 0.1667, 0.2379], ["N", 0.3333, 0.5, 0.2379], ["N", 0.5, 0.8333, 0.2379], ["N", 0.5, 0.3333, 0.2379], ["N", 0.6667, 0.6667, 0.2379], ["N", 0.8333, 1.0, 0.2379], ["N", 0.6667, 0.1667, 0.2379], ["N", 0.8333, 0.5, 0.2379], ["N", 0.0, 0.8333, 0.2379], ["N", 1.0, 0.3333, 0.2379], ["H", 0.3333, 1.0, 0.2599], ["H", 0.1667, 0.1667, 0.2599], ["H", 0.3333, 0.5, 0.2599], ["H", 0.5, 0.8333, 0.2599], ["H", 0.6667, 0.6667, 0.2599], ["H", 0.6667, 0.1667, 0.2599], ["H", 0.8333, 0.5, 0.2599], ["H", 0.0, 0.8333, 0.2599], ["H", 1.0, 0.3333, 0.2599], ["O", 0.8475, 0.2057, 0.8089], ["O", 0.2024, 0.0174, 0.9146], ["O", 0.7811, 0.5025, 0.794], ["O", 0.4731, 0.2822, 0.8579], ["O", 0.2258, 0.8003, 0.8135], ["O", 0.0259, 0.489, 0.8267], ["O", 0.341, 0.641, 0.9587], ["Ta", 0.3917, 0.9786, 0.805], ["O", 0.7754, 0.2978, 0.7584], ["O", 0.0034, 0.025, 0.9609], ["O", 0.3938, 0.9068, 0.903], ["O", 0.9752, 0.7879, 0.6865], ["Ta", 0.9175, 0.3567, 0.7304], ["O", 0.2157, 0.3177, 0.8099], ["O", 0.1925, 0.8427, 0.6446], ["O", 0.1414, 0.1372, 0.6933], ["O", 0.8041, 0.9527, 0.6895], ["O", 0.3329, 0.6889, 0.6457], ["O", 0.9938, 0.9858, 0.6464], ["Ta", 0.9157, 0.9474, 0.7668], ["O", 0.1791, 0.3387, 0.9609], ["Ta", 0.6374, 0.3958, 0.8768], ["Ta", 0.3682, 0.5171, 0.9356], ["O", 0.6189, 0.1788, 0.6894], ["O", 0.5281, 0.9148, 0.7967], ["Ta", 0.63, 0.3426, 0.7796], ["Hf", 0.1347, 0.2751, 0.7712], ["O", 0.4349, 0.3029, 0.6988], ["O", 0.723, 0.5319, 0.9085], ["Hf", 0.7134, 0.0833, 0.7762], ["Ta", 0.4667, 0.4526, 0.7263], ["O", 0.6365, 0.5654, 0.8563], ["O", 0.5832, 0.6254, 0.708], ["O", 0.0254, 0.1823, 0.9157], ["Ta", 0.6758, 0.201, 0.9362], ["O", 0.5906, 0.2416, 0.9044], ["Ta", 0.7146, 0.0627, 0.6822], ["O", 0.5727, 0.3733, 0.7443], ["Hf", 0.8287, 0.9963, 0.934], ["O", 0.7993, 0.6527, 0.6439], ["O", 0.578, 0.161, 0.7946], ["O", 0.1902, 0.1622, 0.8583], ["Ta", 0.8739, 0.3022, 0.8424], ["O", 0.7171, 0.1449, 0.8606], ["Ta", 0.4286, 0.8991, 0.7299], ["O", 0.8503, 0.1798, 0.959], ["Ta", 0.5621, 0.9845, 0.8766], ["O", 0.6865, 0.0395, 0.9132], ["O", 0.5267, 0.9048, 0.6896], ["Ta", 0.2113, 0.6283, 0.8223], ["O", 0.8651, 0.6823, 0.9614], ["O", 0.3506, 0.4356, 0.8574], ["O", 0.4816, 0.616, 0.9034], ["Hf", 0.6949, 0.6207, 0.806], ["O", 0.6953, 0.4733, 0.6844], ["O", 0.4202, 0.7387, 0.7424], ["O", 0.1, 0.0792, 0.7766], ["O", 0.4894, 0.5016, 0.9608], ["Ta", 0.4948, 0.6291, 0.8613], ["Hf", 0.1738, 0.3027, 0.8819], ["O", 0.8512, 0.8444, 0.9122], ["O", 0.4813, 0.0041, 0.6426], ["Ta", 0.3463, 0.8469, 0.6625], ["O", 0.0253, 0.4856, 0.9622], ["O", 0.3334, 0.1712, 0.9645], ["O", 0.7159, 0.8979, 0.7726], ["O", 0.987, 0.5309, 0.6449], ["Ta", 0.0173, 0.358, 0.9356], ["O", 0.3045, 0.6022, 0.7929], ["O", 0.4488, 0.9858, 0.8455], ["O", 0.0491, 0.7235, 0.9097], ["Ta", 0.9783, 0.958, 0.6862], ["O", 0.482, 0.477, 0.6465], ["O", 0.7765, 0.1173, 0.6455], ["O", 0.7047, 0.3415, 0.9619], ["O", 0.6171, 0.038, 0.7371], ["O", 0.217, 0.8466, 0.9608], ["Hf", 0.905, 0.5918, 0.6738], ["O", 0.1774, 0.4647, 0.9116], ["O", 0.3175, 0.1008, 0.8112], ["O", 0.0777, 0.4057, 0.7508], ["Hf", 0.5113, 0.7309, 0.7796], ["O", 0.5596, 0.6871, 0.8212], ["Hf", 0.6339, 0.644, 0.6657], ["O", 0.915, 0.1319, 0.761], ["O", 0.0102, 0.2952, 0.8631], ["O", 0.7004, 0.866, 0.9611], ["O", 0.5879, 0.8372, 0.8686], ["O", 0.8701, 0.2158, 0.7031], ["Ta", 0.2294, 0.8719, 0.9218], ["O", 0.3201, 0.3783, 0.7527], ["O", 0.9431, 0.9099, 0.7303], ["O", 0.9414, 0.5109, 0.7108], ["Ta", 0.5668, 0.2898, 0.6703], ["O", 0.3242, 0.6523, 0.8538], ["O", 0.6355, 0.7932, 0.6443], ["Ta", 0.871, 0.6951, 0.9225], ["O", 0.863, 0.3312, 0.9152], ["O", 0.2844, 0.8524, 0.7016], ["Hf", 0.1903, 0.1622, 0.9406], ["O", 0.5425, 0.0576, 0.9599], ["O", 0.5903, 0.6066, 0.7694], ["Ta", 0.2768, 0.2957, 0.6722], ["O", 0.356, 0.9486, 0.7624], ["O", 0.8643, 0.7963, 0.7944], ["O", 0.5145, 0.3802, 0.8046], ["O", 0.3157, 0.4372, 0.6983], ["O", 0.6726, 0.3249, 0.6381], ["O", 0.3718, 0.2035, 0.6484], ["Ta", 0.327, 0.2567, 0.8298], ["O", 0.1736, 0.3198, 0.6442], ["O", 0.3131, 0.33, 0.9148], ["O", 0.7804, 0.4086, 0.8549]]}, "structure_after_r2scan": {"lattice_angstrom": [[9.567, 5.524, 0.0], [-9.567, 5.524, 0.0], [0.0, 0.0, 46.353]], "sites_fractional": [["Ga", 0.9967, 0.5038, 0.6065], ["Ga", 0.1675, 0.8343, 0.6046], ["Ga", 0.9964, 0.9963, 0.6065], ["Ga", 0.1625, 0.3307, 0.6052], ["Ga", 0.3303, 0.6656, 0.6052], ["Ga", 0.3354, 0.1688, 0.6074], ["Ga", 0.4942, 0.4955, 0.6055], ["Ga", 0.66, 0.8287, 0.6053], ["Ga", 0.5013, 0.0012, 0.6038], ["Ga", 0.6666, 0.3339, 0.5999], ["Ga", 0.8272, 0.664, 0.6048], ["Ga", 0.8271, 0.1617, 0.6053], ["N", 0.1649, 0.6661, 0.5912], ["N", 0.3348, 0.0046, 0.5916], ["N", 0.1654, 0.1631, 0.5927], ["N", 0.3293, 0.4986, 0.592], ["N", 0.4961, 0.8319, 0.5908], ["N", 0.4953, 0.3324, 0.5906], ["N", 0.6604, 0.6623, 0.591], ["N", 0.8305, 0.996, 0.592], ["N", 0.6658, 0.1644, 0.5897], ["N", 0.8333, 0.5027, 0.59], ["N", 0.998, 0.8309, 0.5923], ["N", 0.9952, 0.3327, 0.5932], ["Ga", 0.1665, 0.6665, 0.5495], ["Ga", 0.3338, 0.0015, 0.5495], ["Ga", 0.1668, 0.1657, 0.5501], ["Ga", 0.3332, 0.5003, 0.5496], ["Ga", 0.4995, 0.8329, 0.5492], ["Ga", 0.498, 0.3331, 0.5489], ["Ga", 0.6657, 0.6659, 0.5493], ["Ga", 0.833, 0.9991, 0.5498], ["Ga", 0.6666, 0.1654, 0.5483], ["Ga", 0.8347, 0.5017, 0.5487], ["Ga", 0.9997, 0.8331, 0.5498], ["Ga", 0.9991, 0.3336, 0.5501], ["N", 0.0, 0.5, 0.5355], ["N", 0.1667, 0.8333, 0.5355], ["N", 0.0, 0.0, 0.5355], ["N", 0.1667, 0.3333, 0.5355], ["N", 0.3333, 0.6667, 0.5355], ["N", 0.3333, 0.1667, 0.5355], ["N", 0.5, 0.5, 0.5355], ["N", 0.6667, 0.8333, 0.5355], ["N", 0.5, 0.0, 0.5355], ["N", 0.6667, 0.3333, 0.5355], ["N", 0.8333, 0.6667, 0.5355], ["N", 0.8333, 0.1667, 0.5355], ["Ga", 0.0, 0.5, 0.4932], ["Ga", 0.1667, 0.8333, 0.4932], ["Ga", 0.0, 0.0, 0.4932], ["Ga", 0.1667, 0.3333, 0.4932], ["Ga", 0.3333, 0.6667, 0.4932], ["Ga", 0.3333, 0.1667, 0.4932], ["Ga", 0.5, 0.5, 0.4932], ["Ga", 0.6667, 0.8333, 0.4932], ["Ga", 0.5, 0.0, 0.4932], ["Ga", 0.6667, 0.3333, 0.4932], ["Ga", 0.8333, 0.6667, 0.4932], ["Ga", 0.8333, 0.1667, 0.4932], ["N", 0.1667, 0.6667, 0.4794], ["N", 0.3333, 1.0, 0.4794], ["N", 0.1667, 0.1667, 0.4794], ["N", 0.3333, 0.5, 0.4794], ["N", 0.5, 0.8333, 0.4794], ["N", 0.5, 0.3333, 0.4794], ["N", 0.6667, 0.6667, 0.4794], ["N", 0.8333, 1.0, 0.4794], ["N", 0.6667, 0.1667, 0.4794], ["N", 0.8333, 0.5, 0.4794], ["N", 0.0, 0.8333, 0.4794], ["N", 1.0, 0.3333, 0.4794], ["Ga", 0.1667, 0.6667, 0.4372], ["Ga", 0.3333, 1.0, 0.4372], ["Ga", 0.1667, 0.1667, 0.4372], ["Ga", 0.3333, 0.5, 0.4372], ["Ga", 0.5, 0.8333, 0.4372], ["Ga", 0.5, 0.3333, 0.4372], ["Ga", 0.6667, 0.6667, 0.4372], ["Ga", 0.8333, 1.0, 0.4372], ["Ga", 0.6667, 0.1667, 0.4372], ["Ga", 0.8333, 0.5, 0.4372], ["Ga", 0.0, 0.8333, 0.4372], ["Ga", 1.0, 0.3333, 0.4372], ["N", 0.0, 0.5, 0.4234], ["N", 0.1667, 0.8333, 0.4234], ["N", 0.0, 0.0, 0.4234], ["N", 0.1667, 0.3333, 0.4234], ["N", 0.3333, 0.6667, 0.4234], ["N", 0.3333, 0.1667, 0.4234], ["N", 0.5, 0.5, 0.4234], ["N", 0.6667, 0.8333, 0.4234], ["N", 0.5, 0.0, 0.4234], ["N", 0.6667, 0.3333, 0.4234], ["N", 0.8333, 0.6667, 0.4234], ["N", 0.8333, 0.1667, 0.4234], ["Ga", 0.0, 0.5, 0.3812], ["Ga", 0.1667, 0.8333, 0.3812], ["Ga", 0.0, 0.0, 0.3812], ["Ga", 0.1667, 0.3333, 0.3812], ["Ga", 0.3333, 0.6667, 0.3812], ["Ga", 0.3333, 0.1667, 0.3812], ["Ga", 0.5, 0.5, 0.3812], ["Ga", 0.6667, 0.8333, 0.3812], ["Ga", 0.5, 0.0, 0.3812], ["Ga", 0.6667, 0.3333, 0.3812], ["Ga", 0.8333, 0.6667, 0.3812], ["Ga", 0.8333, 0.1667, 0.3812], ["N", 0.1667, 0.6667, 0.3674], ["N", 0.3333, 1.0, 0.3674], ["N", 0.1667, 0.1667, 0.3674], ["N", 0.3333, 0.5, 0.3674], ["N", 0.5, 0.8333, 0.3674], ["N", 0.5, 0.3333, 0.3674], ["N", 0.6667, 0.6667, 0.3674], ["N", 0.8333, 1.0, 0.3674], ["N", 0.6667, 0.1667, 0.3674], ["N", 0.8333, 0.5, 0.3674], ["N", 0.0, 0.8333, 0.3674], ["N", 1.0, 0.3333, 0.3674], ["H", 0.3333, 1.0, 0.3454], ["H", 0.1667, 0.1667, 0.3454], ["H", 0.3333, 0.5, 0.3454], ["H", 0.5, 0.8333, 0.3454], ["H", 0.6667, 0.6667, 0.3454], ["H", 0.6667, 0.1667, 0.3454], ["H", 0.8333, 0.5, 0.3454], ["H", 0.0, 0.8333, 0.3454], ["H", 1.0, 0.3333, 0.3454], ["Ga", 0.0032, 0.5009, 0.0009], ["Ga", 0.1734, 0.8364, 0.0005], ["Ga", 0.9997, 0.0018, 0.0008], ["Ga", 0.1698, 0.3349, 0.0015], ["Ga", 0.3346, 0.6653, 0.9981], ["Ga", 0.3377, 0.1682, 0.0026], ["Ga", 0.5012, 0.4995, 1.0], ["Ga", 0.668, 0.835, 0.9997], ["Ga", 0.5045, 0.0053, 0.9987], ["Ga", 0.6716, 0.3357, 0.0006], ["Ga", 0.8365, 0.6688, 0.0008], ["Ga", 0.8353, 0.1673, 0.0007], ["N", 0.1704, 0.6679, 0.0134], ["N", 0.3383, 0.0008, 0.0145], ["N", 0.1675, 0.1675, 0.0148], ["N", 0.336, 0.5016, 0.0142], ["N", 0.4994, 0.8343, 0.0123], ["N", 0.506, 0.3369, 0.0142], ["N", 0.6684, 0.6674, 0.0132], ["N", 0.834, 0.0013, 0.0146], ["N", 0.6708, 0.1687, 0.0144], ["N", 0.8379, 0.5035, 0.014], ["N", 0.0049, 0.8362, 0.0133], ["N", 0.0018, 0.333, 0.0144], ["Ga", 0.1678, 0.6668, 0.0557], ["Ga", 0.3345, 0.9998, 0.0562], ["Ga", 0.1663, 0.1668, 0.0564], ["Ga", 0.3338, 0.5007, 0.056], ["Ga", 0.4995, 0.8335, 0.055], ["Ga", 0.5013, 0.3344, 0.0561], ["Ga", 0.6666, 0.6668, 0.0557], ["Ga", 0.8333, 0.0004, 0.0562], ["Ga", 0.6669, 0.1665, 0.0561], ["Ga", 0.8339, 0.5003, 0.0561], ["Ga", 0.001, 0.834, 0.0558], ["Ga", 1.0, 0.3328, 0.0562], ["N", 0.0, 0.5, 0.0698], ["N", 0.1667, 0.8333, 0.0698], ["N", 0.0, 0.0, 0.0698], ["N", 0.1667, 0.3333, 0.0698], ["N", 0.3333, 0.6667, 0.0698], ["N", 0.3333, 0.1667, 0.0698], ["N", 0.5, 0.5, 0.0698], ["N", 0.6667, 0.8333, 0.0698], ["N", 0.5, 0.0, 0.0698], ["N", 0.6667, 0.3333, 0.0698], ["N", 0.8333, 0.6667, 0.0698], ["N", 0.8333, 0.1667, 0.0698], ["Ga", 0.0, 0.5, 0.1121], ["Ga", 0.1667, 0.8333, 0.1121], ["Ga", 0.0, 0.0, 0.1121], ["Ga", 0.1667, 0.3333, 0.1121], ["Ga", 0.3333, 0.6667, 0.1121], ["Ga", 0.3333, 0.1667, 0.1121], ["Ga", 0.5, 0.5, 0.1121], ["Ga", 0.6667, 0.8333, 0.1121], ["Ga", 0.5, 0.0, 0.1121], ["Ga", 0.6667, 0.3333, 0.1121], ["Ga", 0.8333, 0.6667, 0.1121], ["Ga", 0.8333, 0.1667, 0.1121], ["N", 0.1667, 0.6667, 0.1259], ["N", 0.3333, 1.0, 0.1259], ["N", 0.1667, 0.1667, 0.1259], ["N", 0.3333, 0.5, 0.1259], ["N", 0.5, 0.8333, 0.1259], ["N", 0.5, 0.3333, 0.1259], ["N", 0.6667, 0.6667, 0.1259], ["N", 0.8333, 1.0, 0.1259], ["N", 0.6667, 0.1667, 0.1259], ["N", 0.8333, 0.5, 0.1259], ["N", 0.0, 0.8333, 0.1259], ["N", 1.0, 0.3333, 0.1259], ["Ga", 0.1667, 0.6667, 0.1681], ["Ga", 0.3333, 1.0, 0.1681], ["Ga", 0.1667, 0.1667, 0.1681], ["Ga", 0.3333, 0.5, 0.1681], ["Ga", 0.5, 0.8333, 0.1681], ["Ga", 0.5, 0.3333, 0.1681], ["Ga", 0.6667, 0.6667, 0.1681], ["Ga", 0.8333, 1.0, 0.1681], ["Ga", 0.6667, 0.1667, 0.1681], ["Ga", 0.8333, 0.5, 0.1681], ["Ga", 0.0, 0.8333, 0.1681], ["Ga", 1.0, 0.3333, 0.1681], ["N", 0.0, 0.5, 0.1819], ["N", 0.1667, 0.8333, 0.1819], ["N", 0.0, 0.0, 0.1819], ["N", 0.1667, 0.3333, 0.1819], ["N", 0.3333, 0.6667, 0.1819], ["N", 0.3333, 0.1667, 0.1819], ["N", 0.5, 0.5, 0.1819], ["N", 0.6667, 0.8333, 0.1819], ["N", 0.5, 0.0, 0.1819], ["N", 0.6667, 0.3333, 0.1819], ["N", 0.8333, 0.6667, 0.1819], ["N", 0.8333, 0.1667, 0.1819], ["Ga", 0.0, 0.5, 0.2241], ["Ga", 0.1667, 0.8333, 0.2241], ["Ga", 0.0, 0.0, 0.2241], ["Ga", 0.1667, 0.3333, 0.2241], ["Ga", 0.3333, 0.6667, 0.2241], ["Ga", 0.3333, 0.1667, 0.2241], ["Ga", 0.5, 0.5, 0.2241], ["Ga", 0.6667, 0.8333, 0.2241], ["Ga", 0.5, 0.0, 0.2241], ["Ga", 0.6667, 0.3333, 0.2241], ["Ga", 0.8333, 0.6667, 0.2241], ["Ga", 0.8333, 0.1667, 0.2241], ["N", 0.1667, 0.6667, 0.2379], ["N", 0.3333, 1.0, 0.2379], ["N", 0.1667, 0.1667, 0.2379], ["N", 0.3333, 0.5, 0.2379], ["N", 0.5, 0.8333, 0.2379], ["N", 0.5, 0.3333, 0.2379], ["N", 0.6667, 0.6667, 0.2379], ["N", 0.8333, 1.0, 0.2379], ["N", 0.6667, 0.1667, 0.2379], ["N", 0.8333, 0.5, 0.2379], ["N", 0.0, 0.8333, 0.2379], ["N", 1.0, 0.3333, 0.2379], ["H", 0.3333, 1.0, 0.2599], ["H", 0.1667, 0.1667, 0.2599], ["H", 0.3333, 0.5, 0.2599], ["H", 0.5, 0.8333, 0.2599], ["H", 0.6667, 0.6667, 0.2599], ["H", 0.6667, 0.1667, 0.2599], ["H", 0.8333, 0.5, 0.2599], ["H", 0.0, 0.8333, 0.2599], ["H", 1.0, 0.3333, 0.2599], ["O", 0.8175, 0.1934, 0.8089], ["O", 0.1871, 0.0068, 0.9143], ["O", 0.755, 0.4862, 0.7936], ["O", 0.451, 0.2704, 0.8581], ["O", 0.1974, 0.7884, 0.8174], ["O", 0.9968, 0.4764, 0.8281], ["O", 0.3319, 0.6337, 0.9586], ["Ta", 0.3634, 0.9609, 0.8058], ["O", 0.7547, 0.282, 0.7581], ["O", 0.9942, 0.0202, 0.961], ["O", 0.3774, 0.8935, 0.9034], ["O", 0.9735, 0.7854, 0.6862], ["Ta", 0.8919, 0.3287, 0.7289], ["O", 0.1938, 0.2991, 0.8082], ["O", 0.2109, 0.8599, 0.6433], ["O", 0.1225, 0.1278, 0.6945], ["O", 0.7834, 0.9356, 0.6859], ["O", 0.3196, 0.6768, 0.6455], ["O", 0.9877, 0.9813, 0.6461], ["Ta", 0.8755, 0.9179, 0.7657], ["O", 0.1709, 0.3333, 0.9607], ["Ta", 0.6139, 0.3808, 0.8775], ["Ta", 0.3543, 0.5056, 0.9359], ["O", 0.6045, 0.1695, 0.6879], ["O", 0.4994, 0.8957, 0.7976], ["Ta", 0.6131, 0.3241, 0.7781], ["Hf", 0.1048, 0.2427, 0.7703], ["O", 0.4251, 0.3033, 0.6989], ["O", 0.7039, 0.5262, 0.9071], ["Hf", 0.6818, 0.0617, 0.7765], ["Ta", 0.448, 0.4475, 0.7291], ["O", 0.613, 0.5524, 0.8542], ["O", 0.5628, 0.6126, 0.7076], ["O", 0.0121, 0.1738, 0.9159], ["Ta", 0.666, 0.1918, 0.9361], ["O", 0.5761, 0.2291, 0.9045], ["Ta", 0.6892, 0.0441, 0.6773], ["O", 0.5577, 0.3645, 0.7439], ["Hf", 0.8176, 0.9882, 0.9339], ["O", 0.7929, 0.6518, 0.6443], ["O", 0.5467, 0.1408, 0.794], ["O", 0.1695, 0.1493, 0.858], ["Ta", 0.8512, 0.287, 0.8427], ["O", 0.6988, 0.1301, 0.8615], ["Ta", 0.3938, 0.8799, 0.7311], ["O", 0.8406, 0.1736, 0.9591], ["Ta", 0.5425, 0.9698, 0.8769], ["O", 0.6736, 0.0288, 0.9135], ["O", 0.5076, 0.8891, 0.6921], ["Ta", 0.1819, 0.6148, 0.8241], ["O", 0.85, 0.6753, 0.9609], ["O", 0.3276, 0.4217, 0.8562], ["O", 0.4629, 0.6009, 0.9028], ["Hf", 0.6514, 0.5871, 0.8066], ["O", 0.6885, 0.4747, 0.6848], ["O", 0.3867, 0.7174, 0.7418], ["O", 0.0586, 0.0443, 0.7774], ["O", 0.4794, 0.4928, 0.9603], ["Ta", 0.471, 0.6158, 0.8608], ["Hf", 0.1553, 0.2902, 0.8814], ["O", 0.8402, 0.8392, 0.9116], ["O", 0.5035, 0.9882, 0.6442], ["Ta", 0.3437, 0.836, 0.6632], ["O", 0.0151, 0.4793, 0.9619], ["O", 0.3236, 0.1652, 0.9642], ["O", 0.6754, 0.873, 0.7697], ["O", 0.9849, 0.5391, 0.6444], ["Ta", 0.0055, 0.3497, 0.9356], ["O", 0.2674, 0.5895, 0.7932], ["O", 0.4318, 0.9733, 0.8461], ["O", 0.0316, 0.7137, 0.9094], ["Ta", 0.9622, 0.9491, 0.6856], ["O", 0.4801, 0.4784, 0.6464], ["O", 0.7851, 0.1237, 0.644], ["O", 0.6947, 0.3339, 0.9614], ["O", 0.5726, 0.0284, 0.7402], ["O", 0.2025, 0.8396, 0.9608], ["Hf", 0.8973, 0.5877, 0.6742], ["O", 0.1634, 0.4554, 0.9113], ["O", 0.2921, 0.085, 0.8115], ["O", 0.0535, 0.3733, 0.7479], ["Hf", 0.4745, 0.7114, 0.7793], ["O", 0.5231, 0.6642, 0.8198], ["Hf", 0.6259, 0.6433, 0.6664], ["O", 0.8798, 0.1055, 0.7613], ["O", 0.9924, 0.2783, 0.8615], ["O", 0.6913, 0.8592, 0.9612], ["O", 0.5689, 0.8235, 0.8677], ["O", 0.8348, 0.1822, 0.7026], ["Ta", 0.2122, 0.8601, 0.9217], ["O", 0.2846, 0.3284, 0.7506], ["O", 0.9079, 0.8887, 0.7289], ["O", 0.9231, 0.4845, 0.7089], ["Ta", 0.5581, 0.291, 0.6711], ["O", 0.301, 0.6375, 0.8545], ["O", 0.623, 0.7899, 0.6436], ["Ta", 0.854, 0.6863, 0.922], ["O", 0.852, 0.3223, 0.9147], ["O", 0.2623, 0.8372, 0.7006], ["Hf", 0.18, 0.1529, 0.9402], ["O", 0.5333, 0.0497, 0.96], ["O", 0.5356, 0.5731, 0.7673], ["Ta", 0.2631, 0.2871, 0.6741], ["O", 0.3143, 0.9174, 0.7645], ["O", 0.8139, 0.7634, 0.7927], ["O", 0.4909, 0.3618, 0.8036], ["O", 0.2974, 0.4287, 0.6997], ["O", 0.6618, 0.323, 0.6385], ["O", 0.365, 0.2016, 0.6488], ["Ta", 0.3058, 0.2439, 0.8293], ["O", 0.1693, 0.3148, 0.6444], ["O", 0.2994, 0.3196, 0.9141], ["O", 0.7532, 0.3903, 0.8551]]}, "definitions": "The barrier for holes is the channel's valence edge less the insulator's, and that for electrons is the insulator's conduction edge less the channel's. By our own rule, the glass's valence edge passes over one filled level for every 20 anions, which in oxides usually puts it 0.2 to 0.7 eV under the highest, and with nitrogen can put it further. Its conduction edge passes over up to as many empty levels that are spread over fewer than ten atoms.", "run_times": ["r²SCAN and HSE06 on the channel's crystal (4 atoms): 11 s on 16 vCPUs (Intel Xeon).", "melt, quench and vibrations of the glass with PET-MAD, 6 runs (97 atoms): 1,628 to 2,008 s each on 4 vCPUs (AMD EPYC).", "r²SCAN relaxation of the glass in the DFT code, 6 runs (97 atoms): 129 to 604 s each on 16 vCPUs (AMD EPYC, Intel Xeon).", "levels of the glass in the DFT code, once with HSE06 and twice with dielectric-dependent PBE0, 6 runs (97 atoms): 219 to 440 s each on 16 vCPUs (AMD EPYC, Intel Xeon).", "melt and quench of the insulator on the channel with PET-MAD, 10 runs (281 atoms): 1,398 to 4,377 s each on 16 vCPUs (AMD EPYC).", "r²SCAN relaxation of the stack in the DFT code, 10 runs (371 atoms): 423 to 1,033 s each on 16 vCPUs (AMD EPYC, Intel Xeon)."]}